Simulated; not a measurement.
{"formula": "LaAu2Sn", "space_group": "P6_3/mmc", "property": "electron–phonon coupling and superconductivity", "method": {"name": "An attempt at harmonic phonons and their coupling to the electrons by linear response in r²SCAN, without spin–orbit coupling, and then at the isotropic Eliashberg equations, with an assumed μ* of 0.13, the conventional value (arXiv:cond-mat/9604124), which we take at the phonons' root mean square energy", "program": "dft", "known_error": "In our tests, several metals that have been made had an imaginary phonon in PBEsol, and of the 48 that didn't, three had one in r²SCAN."}, "notes": ["The DFT code relaxed the crystal again in r²SCAN, where its volume is the same. Linear response gave its harmonic phonons and their coupling to the electrons, on a mesh that stands for a supercell 14 Å wide. The electrons' smearing of 0.4 eV, with which the phonons were calculated, can hide a weak charge-density wave. For the sums over the Fermi surface, the phonons and their coupling were interpolated onto a much denser mesh.", "Spin–orbit coupling is left out, which may matter with Au."], "caution": "Some of these results are doubtful; see the notes after them.", "structure": {"cell": {"a": 4.76, "c": 9.847}, "sites": [["La", "2c", "1/3", "2/3", 0.25], ["Au", "4f", "1/3", "2/3", 0.5975], ["Sn", "2a", 0, 0, 0]], "relaxed_in": "r²SCAN", "starting_structure": "a calculated one from the Open Quantum Materials Database"}, "values": {"electron_phonon_coupling_lambda": null, "superconducting_temperature_K": null}, "ground_state": {"method": "r²SCAN", "program": "dft", "energy_above_hull_meV_per_atom": 1, "magnetic_order": "none"}, "notes_on_the_results": {"notes": ["No value is given. Its phonons are all real on one set of meshes, but weren't settled on earlier ones, and no wider mesh has confirmed them. There were 2 runs, in which the phonons' mesh, the k-points and the Fermi surface's mesh stood for supercells of the following widths. At 14, 29 and 86 Å, a calculated phonon was imaginary, at 1.8i meV, and λ was 0.85. At 14, 43 and 86 Å, λ was 0.85. No larger mesh was tried, by our limits on a calculation's memory and time.", "The run's numbers follow all the same. They may be far off.", "Coupling: λ = 0.85, with 0.50 states per eV per atom at r²SCAN's Fermi level. The phonons that couple have a logarithmic mean of 5.7 meV and a root mean square of 7.8 meV, so λ⟨ω²⟩ = 52 meV². That product goes inversely as the mass of the atoms that move, so it weighs light atoms most, and compares the strength of scattering only between crystals of like masses. The highest phonon is 16.6 meV.", "Phonons under 5.1 meV give half of λ. By wavevector, the 40% of the zone that couples most strongly gives half. The three lowest of the 24 branches give 43%. By the atoms that move, La gives 0.16, Au gives 0.54 and Sn gives 0.14.", "Transition: the isotropic Eliashberg equations give 2.6 K with an assumed repulsion of μ* = 0.13 at the phonons' root mean square energy, 3.3 K with 0.10 and 2.0 K with 0.16. McMillan's formula gives 2.8 K, and Allen and Dynes's 3.0 K.", "The anisotropic equations, which let the gap vary over the Fermi surface as it can in a clean crystal, and follow the density of states away from the Fermi level, give 2.7 K. At a quarter of that temperature, the middle 90% of the states at the Fermi level have gaps of 0.32 to 0.51 meV, a spread of 44% of their mean.", "The coupling makes the electrons 1 + λ = 1.85 times as heavy, and with that their heat capacity over the temperature is γ = 8.76 mJ/(mol K²) per formula unit. The bands alone give a plasma energy of E = 4.3 eV and a Fermi speed of v = 0.59 × 10⁶ m/s, in the mean over directions. Without defects, the London penetration depth is then ħc√(1 + λ)/E = 62 nm. Mitrović's fit gives a superconducting gap of Δ = 0.418 meV for the isotropic transition, and so a coherence length of ħv/(πΔ(1 + λ)) = 159 nm.", "With an eighth of the points on the mesh for the Fermi surface, λ comes out within 1%, and the transition within 0.1 K. The full mesh's density of states is within 3% of the converged one. These numbers are from the run at 14, 43 and 86 Å. At q = (0.5, 0, 0) and q = (0.5, 0, 0.5) in the reciprocal axes of the cell that is given, where a distortion would double the primitive cell, the phonons are merely interpolated, so an instability there could be missed."]}, "run_times": {"this_property": ["r²SCAN single point, 2 runs (8 atoms): 7 s (75 k-points) and 15 s (605 k-points) on 4 vCPUs (Intel Xeon).", "r²SCAN relaxation (8 atoms, 256 k-points, 3 steps): 14 s on 4 vCPUs (Intel Xeon).", "r²SCAN DFPT electron–phonon coupling with its ground state, Boltzmann resistivity and Eliashberg equations, 2 runs (8 atoms, 18-point q-mesh, 3,888-point fine k- and q-mesh): 7.1 min (144 k-points) and 8.1 min (486 k-points) on 60 vCPUs (Intel Xeon).", "Together these used 15 vCPU-hours."]}}